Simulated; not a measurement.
{"formula": "Ba3Sn2Bi2", "space_group": "C2/m", "property": "Bader charges", "method": {"name": "r²SCAN+rVV10, with Bader's analysis of the density", "program": "our DFT code", "known_error": "In our tests on over 100 crystals, our DFT code's and VASP's mean charges of an element differed by 0.01 e in the median, and by about 0.3 e at most, in perchlorates, where our DFT code's match a calculation with all the electrons."}, "notes": ["Sites are numbered by element in the order of the structure's list, and are given only where an element's atoms differ by 0.05 e or more.", "A Bader charge is not an oxidation state: in a salt it's usually smaller, and in an alloy it also counts how the atoms share the space.", "Our own script averages the atoms' charges, and gives any maximum of the density on a bond between two like atoms of a non-metal or metalloid to those atoms.", "Electrons between the atoms, as in an electride, count as an atom's unless the density has a maximum there.", "The values leave out spin–orbit coupling."], "values": {"mean_charges_e": {"Ba": 1.22, "Sn": -0.77, "Bi": -1.07}, "charges_of_unlike_sites_e": {"Ba1": 1.26, "Ba2": 1.2}, "mean_basin_volumes_Å3": {"Ba": 31.8, "Sn": 39.9, "Bi": 49.8}}, "structure": {"cell": {"a": 12.811, "b": 4.969, "c": 9.155, "beta": 109.5}, "sites": [["Ba", "2a", 0, 0, 0], ["Ba", "4i", 0.1772, 0, 0.6435], ["Sn", "4i", 0.3166, 0, 0.0556], ["Bi", "4i", 0.463, 0, 0.6471]], "relaxed_in": "r²SCAN+rVV10", "starting_structure": "a calculated one from the Alexandria database"}, "ground_state": {"method": "r²SCAN+rVV10", "program": "our DFT code", "energy_above_hull_meV_per_atom": 117, "magnetic_order": "none"}, "repeats": [{"of": "Bader's analysis", "report": ["The program critic2 divided VASP's r²SCAN+rVV10 density of our DFT code's structure among the atoms by Bader's method.", "Bader charges, in e, as each element's mean: Ba +1.21, Sn −0.76 and Bi −1.06.", "Where an element's atoms differ, their charges by site are: Ba1 +1.25 and Ba2 +1.20."]}], "run_times": {"this_property": ["Our DFT code, r²SCAN+rVV10 single point with Bader charges (7 atoms, 400 k-points): 19 s on 16 vCPUs (Intel Xeon)."]}}